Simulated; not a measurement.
{"formula": "GaAl3N4", "space_group": "Cm", "property": "point defect", "of": {"defect": "Fe on Ga's site"}, "method": {"name": "r²SCAN supercell at one k-point, searched from several starting structures in PBEsol, corrected for its size, and set against HSE06's band edges", "program": "VASP 6.6.1, with our DFT code for the band edges and the permittivity, and pydefect 0.10.1 for the correction", "known_error": "Twenty-nine levels of Ti to Cu, nearly all in tetrahedral semiconductors, were 0.2 eV from measured ones on average, but both in gaps of over 3.5 eV were 0.8 too high; formation energies were 0.5 eV off for Schottky and Frenkel pairs, nearly all in halides, and a like calculation of neutral oxygen vacancies was 0.8 eV off."}, "notes": ["Charges from +3 to −3 were calculated, in a supercell of 64 atoms whose images lie 9.7 Å apart. There, at one mean-value k-point, away from Γ, VASP relaxed 33 defect structures with PBEsol, and then, with r²SCAN, the best at each charge that the defect held. A relaxation stops, often at its first step in the second functional, once it is predicted to gain under 4 meV more in the first or 8 meV in the second, and that gain is counted. One that runs out of steps may have up to 50 meV left. The size correction (after Kumagai and Oba) uses a static permittivity of 8.1 to 9.4 by axis.", "Where Fe has a partly filled d or f shell, its levels are less sure, since r²SCAN misplaces such a shell.", "N₂ is taken as no richer than at 1000 K and 1 bar, and all else is at 0 K.", "The remaining notes are on the crystal's structure and ground state.", "The gap in r²SCAN is typically 20 to 30% too narrow, by our tests."], "caution": "Some of these results are doubtful; see the notes after them.", "values": {"host_band_gap_eV": 4.89, "stable_charges": [2, 1, 0, -1], "transition_levels": [{"charges": "+2/+1", "above_valence_band_eV": 0.31, "below_conduction_band_eV": 4.58}, {"charges": "+1/0", "above_valence_band_eV": 0.93, "below_conduction_band_eV": 3.96}, {"charges": "0/-1", "above_valence_band_eV": 3.63, "below_conduction_band_eV": 1.26}], "formation_energy_with_fermi_level_at_valence_band_top_eV": {"+3": 0.28, "+2": 0.16, "+1": 0.47, "0": 1.39, "-1": 5.03, "-2": 10.49}, "formation_energy_with_fermi_level_in_mid_gap_eV": 1.39, "growth_for_these_energies": {"favours_the_defect": "most", "chemical_potentials_from_elements_at_0_K_eV": {"Fe": -0.08, "Ga": -0.28}, "in_equilibrium_with": ["N₂ gas at 1000 K and 1 bar", "solid AlN from the Materials Project", "solid Fe₃Ga from the Materials Project"]}, "unpaired_electrons": {"+2": 3, "+1": 4, "0": 5, "-1": 4}, "capture_of_a_carrier": {"charge_before": -1, "captures": "hole", "zero_phonon_line_eV": 3.63, "relaxation_energy_eV": 0.6, "mean_phonon_energy_meV": 83, "huang_rhys_factor": 7.3, "classical_barrier_to_nonradiative_capture_eV": 3.82, "emission_peak_if_radiative_eV": 3.03, "emission_width_at_300_K_eV": 0.55}}, "structure": {"cell": {"a": 11.437, "b": 3.125, "c": 5.41, "beta": 118.23}, "sites": [["Ga", "2a", 0, 0, 0], ["Al", "2a", 0.2479, 0, 0.5825], ["Al", "2a", 0.4992, 0, 0.4999], ["Al", "2a", 0.7503, 0, 0.0836], ["N", "2a", 0.1937, 0, 0.1936], ["N", "2a", 0.4357, 0, 0.7633], ["N", "2a", 0.6886, 0, 0.6899], ["N", "2a", 0.9389, 0, 0.2791]], "relaxed_in": "r²SCAN", "starting_structure": "an ordered model of a disordered alloy, made by putting other elements into a structure from the Materials Project or the Crystallography Open Database and relaxing it with the learned potential PET-OMat"}, "ground_state": {"method": "r²SCAN", "program": "our DFT code", "energy_above_hull_meV_per_atom": 5, "magnetic_order": "none"}, "notes_on_the_results": {"notes": ["Aligned by the mean electrostatic potential, HSE06's valence-band top lies 0.64 eV below r²SCAN's, and its conduction-band bottom 0.14 eV above r²SCAN's, whose gap is 4.12 eV with the supercell's settings. Unless it is said below, a deep level stays put while those edges move, so its depth changes by that edge's shift.", "At a charge of −1, with four unpaired electrons and 93% of the atoms' spin on one Fe, it has 4 N at 2.03 Å, where Ga had 4 N at 1.94 Å. At a charge of 0, with five unpaired electrons and 85% of the atoms' spin on one Fe, it has 4 N at 1.96 Å, where Ga had 4 N at 1.94 Å. At a charge of +1, with four unpaired electrons and 89% of the atoms' spin on one Fe, it has 4 N at 1.88 to 1.94 Å, where Ga had 4 N at 1.94 Å. At a charge of +2, with three unpaired electrons and 90% of the atoms' spin on one Fe, it has 4 N at 1.84 Å, where Ga had 4 N at 1.94 Å.", "These energies put the crystal 5 meV per atom above its competing phases of other formulas, which is within the functional's error, so it is taken as level with them, which narrows the chemical potentials' range or fixes them.", "At a charge of −1 the defect can capture a hole from the valence-band top, which frees 3.63 eV. The atoms then move, by 0.8 amu^½ Å in mass-weighted distance, and give 0.60 eV to phonons, so the emission peaks at 3.03 eV. Of that relaxation, 0.24 eV is the correction for the cell's size, mostly for the ions' polarisation beyond it. The motion and its forces are only those within the cell. By the forces that set off that motion, the phonons' mean energy is 83 meV, and so the Huang–Rhys factor is 7.3. That makes the band 0.52 eV wide at half its height in the cold, and 0.55 eV at 300 K. The two states' parabolas cross 3.8 eV up, which is the classical barrier to capture without light. Any error in HSE06's gap passes into these energies. Stiff modes rule the phonons' mean energy, so the Huang–Rhys factor is a lower bound. This isn't the light of a transition within Fe's own d or f shells, which wasn't calculated. In our tests in GaN, this method's emission peaks were 0.15 to 0.9 eV too low.", "With the Fermi level at the valence-band top, the formation energy is 16.55 eV at a charge of −3. By these runs that charge is never stable, and in a larger cell the defect may not keep it.", "At a charge of +3, where it isn't stable, the last carriers may be the band's own, which only so small a cell holds near the defect. The size correction reaches 2.0 eV, so the energy at a charge of +3 is less sure. The level (+2/+1) lies inside r²SCAN's own valence band, and would leave the gap if it moved with that edge to HSE06's. Only the nearest neighbours are listed, so longer bonds may be left out. HSE06 often makes so wide a gap too narrow, by a few tenths of an eV or, in the widest, by over 2 eV, so levels may lie further from one edge or both than is given, and one just inside the true gap may be missed. The edges' error also passes into the formation energies of charged states, and of those with a shallow or localised carrier.", "Another form of this crystal is 3 meV per atom lower, so this one may be unstable to a distortion that this supercell can't hold."]}, "run_times": {"this_property": ["Our DFT code, r²SCAN single point (8 atoms, 120 k-points): 4 s on 4 vCPUs (Intel Xeon 6975P-C).", "Our DFT code, HSE06 single point (8 atoms, 72 k-points): 10 s on 16 vCPUs (AMD EPYC).", "Our DFT code, r²SCAN single point with band energies (8 atoms, 243 k-points, bands at 4 k-points): 7 s on 4 vCPUs (AMD EPYC 9R45).", "Our DFT code, r²SCAN DFPT Γ-point phonons, permittivity and Born charges with their ground state (8 atoms, 120 k-points, further k-points of its own for the field's response): 43 s on 4 vCPUs (Intel Xeon Platinum 8488C).", "pydefect, finite-size charge corrections, 38 runs: 2 to 3 s each on 4 vCPUs, summing to 78 s.", "Its runs, timed or not, include those on the perfect crystal, and any on an element, but not those behind its hull of competing phases."]}}